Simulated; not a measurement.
{"formula": "Ni2Mn3O8", "space_group": "C2/m", "property": "surface energy and band edges", "of": {"face": "(3 1 -1)", "termination": "O, with MnO2 at 0.45 Å beneath it as cut"}, "method": {"name": "r²SCAN+U (U = 2.4 eV on Ni and 1.7 eV on Mn) on a slab, with HSE06 for the band edges that are marked so", "program": "dft", "known_error": "Magnets with a gap are untested, and on ten faces of other crystals ionisation energies were on average 0.8 eV too low in r²SCAN and 0.4 eV off in HSE06, and up to 1.7 and 1.1 too low. No slab in those tests had a U."}, "notes": ["The slab was started in the crystal's magnetic order, and no other was tried at the face.", "The band edges are the crystal's own, and leave out the face's states in the gap.", "The moments are sizes, for each element's outermost atoms, however deep those lie. Each is within a sphere whose radius is about 0.4 of its atom's shortest bond, so a change in that bond at the face changes the value by that alone.", "The cut breaks 7.7 Mn–O (1.91 to 1.94 Å) and 7.7 Ni–O (1.95 to 2.09 Å) bonds per nm², for the two new faces together.", "With a U, the d or f electrons at a face may have several states, and no other was sought.", "The slab is bare and stoichiometric. A learned potential (PET-OMat) chose its cut and starting positions, from which r²SCAN+U relaxed it, with its middle held. A reconstruction may have been missed.", "The remaining notes are on the crystal's structure and ground state.", "In our tests on oxides, the gap in r²SCAN with a U missed measured ones by 0.5 eV on average, and was about as often too wide as too narrow.", "r²SCAN+U can choose the wrong magnetic order, or give one to a crystal that really has none."], "values": {"surface_energy_J_per_m2": 1.23, "ionisation_energy_eV": 6.86, "electron_affinity_eV": 5.03, "ionisation_energy_hse06_eV": 7.53, "electron_affinity_hse06_eV": 4.67, "gap_at_face_eV": 1.2, "filled_surface_states_above_valence_top_eV": 0.34, "empty_surface_states_below_conduction_bottom_eV": 0.29, "tensile_surface_stress_averaged_over_directions_N_per_m": 0.7, "outer_atoms_move_out_from_slab_middle_A": {"O": -0.08}, "moment_within_spheres_of_topmost_atoms_μB": {"Mn": 2.52, "Ni": 1.63}, "their_moment_within_spheres_in_the_crystal_μB": {"Mn": 2.57, "Ni": 1.65}}, "structure": {"cell": {"a": 9.403, "b": 5.69, "c": 4.875, "beta": 96.67}, "sites": [["Ni", "4i", 0.29, 0, 0.9431], ["Mn", "2a", 0, 0, 0], ["Mn", "4h", 0, 0.2563, 0.5], ["O", "4i", 0.1034, 0, 0.3501], ["O", "4i", 0.3916, 0, 0.617], ["O", "8j", 0.117, 0.2289, 0.8498]], "relaxed_in": "r²SCAN+U (U = 2.4 eV on Ni and 1.7 eV on Mn)", "starting_structure": "a calculated one, made by putting other elements into a structure from the Materials Project or the Crystallography Open Database and relaxing it with the learned potential PET-OMat", "slab": {"atoms": 104, "thickness_A": 19.9, "surface_cell": {"a": 6.97, "b": 7.49, "gamma": 84.6}}}, "ground_state": {"method": "r²SCAN+U", "program": "dft", "energy_above_hull_meV_per_atom": 29, "magnetic_order": "ferrimagnetic"}, "run_times": {"this_property": ["The learned potential PET-OMat, first guess at the structure, which DFT may not use (13 atoms): 12 s on 4 vCPUs (AMD EPYC).", "The learned potential PET-OMat, screening and relaxations of candidate slabs, 4 runs: from 87 s (at most 96 atoms, 1 face) to 5.2 min (at most 96 atoms, 13 faces) on 16 vCPUs, summing to 11 min.", "r²SCAN+U relaxation in a fixed cell, 6 runs (spin-polarised, cell with vacuum): from 38 s (39 atoms, 12 k-points, 4 steps) to 2.5 min (104 atoms, 9 k-points, 4 steps) on 16 vCPUs (Intel Xeon), summing to 9.7 min.", "r²SCAN+U single point, 9 runs (spin-polarised, cell with vacuum): from 28 s (39 atoms, 9 k-points) to 3.6 min (104 atoms, 9 k-points) on 16 vCPUs (Intel Xeon), summing to 13 min.", "r²SCAN+U single point, 3 runs (13 atoms, spin-polarised): from 22 s (90 k-points) to 27 s (120 k-points) on 4 vCPUs (Intel Xeon), summing to 72 s.", "r²SCAN+U single point with band energies, 3 runs (spin-polarised, cell with vacuum): from 2.8 min (65 atoms, 20 k-points, bands at 28 k-points) to 3.9 min (104 atoms, 9 k-points, bands at 20 k-points) on 16 vCPUs (Intel Xeon), summing to 10 min.", "r²SCAN+U single point with band energies (13 atoms, 50 k-points, bands at 1 k-point, spin-polarised): 16 s on 4 vCPUs (Intel Xeon).", "HSE06 single point with band energies (13 atoms, 50 k-points, bands at 6 k-points, spin-polarised): 71 s on 16 vCPUs (Intel Xeon).", "HSE06 single point, 3 runs (spin-polarised, cell with vacuum): from 2.6 min (39 atoms, 9 k-points) to 6.2 min (65 atoms, 4 k-points) on 16 vCPUs (Intel Xeon), summing to 13 min.", "Together these used 16 vCPU-hours.", "These runs were for 3 cuts of its faces together."]}}